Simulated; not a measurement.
{"molecule": "Co(CO)2(NO)(CNMe)", "what": "The cross section and rate for the ionisation of dicarbonyl(methyl isocyanide)(nitrosyl)cobalt by electrons, with its polarisability, in the gas", "formula": "C4H3CoN2O3", "ligands": {"CO": "carbonyl", "NO": "nitrosyl", "CNMe": "methyl isocyanide"}, "about": "Each species is calculated as one molecule in vacuum, in its lowest form found. Molecules are chosen to fill series, and some have never been made.", "series": ["The ions of Co(CO)2(NO)L (L neutral), in the gas"], "method": {"structure": "The lowest form found of the neutral, a singlet, from starts that the learned potential OrbMol-v2 proposed. It was relaxed in ωB97X-D3(BJ), in PySCF.", "cross_section": "The binary-encounter-Bethe (BEB) model of Kim and Rudd (Phys. Rev. A 50, 3954), a formula with no fitted constant, on the binding and kinetic energies of Hartree–Fock orbitals from PySCF 2.15.1. Those are in def2-TZVP. The level with the largest share (78%) of the orbital that ωB97X-D3(BJ)'s ion lacks is moved to ωB97M-V's vertical ionisation energy, as is any that lies above that, and the others keep Hartree–Fock's energies, which are often too deep. The rates depend strongly on those levels, so they're rougher than the peak. It's the total over all the ions that a collision gives, but leaves out excitation followed by autoionisation. Orbitals of like energies are listed together. Atoms beyond Ne have that basis uncontracted, and SBKJC core potentials, after Huo and Kim (Chem. Phys. Lett. 319, 576). Ionisation from those cores is left out.", "on_G₀W₀'s_levels": "The same sum, on ωB97X-D3(BJ)'s orbitals in that basis, with their binding energies from PySCF's G₀W₀ (density-fitted, by analytic continuation), and with no level moved. Each estimates a band of the photoelectron spectrum, without spin–orbit coupling, though beyond about 20 eV a real band often breaks up into satellites. Levels that DFT puts deeper than 40 eV only keep DFT's energies, and are marked so. A level's make-up is Löwdin's, in the free atoms' orbitals. Each spin has levels of its own, which only roughly stand for the ion's multiplets.", "dipole_and_polarisability": "ωB97M-V without its VV10 term, in PySCF, with all electrons in x2c-TZVPPall and diffuse functions. The polarisability is the electronic part alone, from the dipole in small static fields."}, "checks_against_measurements": ["On 1 measured peak cross section of a transition metal's compound, BEB on Hartree–Fock's levels is off by 0.30 Å² (2.0%), but that is too few to judge. BEB on G₀W₀'s levels is off by 9.7%.", "The rates, and the cross sections away from the peak, aren't checked.", "On 23 measured first photoelectron bands of transition metals' compounds (mostly closed shells), G₀W₀ is off by a mean of 0.25 eV (2.6%) and at most 0.7 eV, which passes the limit of 5% that was set beforehand. Their deeper levels aren't checked.", "On 16 measured polarisabilities (of hydrides, halides, three metallocenes and OsO4), ωB97M-V is off by a mean of 0.31 Å³ (3.6%), which passes the limit of 6% that was set beforehand, as do its trends. It had no case like this one, so this counts as unchecked."], "doubts": ["Some of these results are doubtful; see the notes after them."], "vertical_ionisation_energy_eV": {"ωB97M-V": 7.29, "PBE0-D3(BJ)": 7.46, "r²SCAN-D4": 7.77, "B2GP-PLYP-D3(BJ)": 8.18}, "Hartree–Fock_orbitals_[binding_eV,kinetic_eV,electrons]": [[6.8, 61.7, 1, "moved to the ionisation energy"], [9.0, 73.3, 1, "moved to the ionisation energy"], [9.1, 71.4, 1], [12.7, 81.2, 2], [13.0, 155.4, 2], [13.5, 99.3, 1], [13.7, 69.5, 1], [13.9, 80.1, 1], [14.4, 72.1, 1], [14.5, 47.8, 1], [14.6, 63.0, 2], [16.3, 52.5, 1], [16.4, 114.0, 2], [16.9, 56.0, 3], [17.4, 54.1, 2], [17.6, 123.3, 2], [17.9, 60.3, 2], [18.1, 56.1, 1], [18.3, 45.5, 1], [18.4, 29.9, 1], [18.4, 34.0, 2], [18.5, 60.1, 2], [18.6, 53.7, 1], [19.1, 51.2, 1], [19.1, 106.1, 1], [19.8, 146.5, 2], [21.2, 44.1, 1], [21.2, 51.7, 1], [21.9, 87.2, 1], [22.1, 69.9, 3], [22.7, 86.7, 1], [26.2, 72.2, 1], [29.0, 44.0, 2], [36.0, 58.7, 2], [38.8, 73.0, 1], [41.0, 77.6, 5], [76.9, 113.4, 3], [86.1, 116.4, 3], [120.8, 60.1, 1], [128.6, 61.0, 1], [308.8, 436.1, 8], [425.0, 601.8, 4], [561.2, 794.4, 6]], "BEB_cross_section_Å²": {"8 eV": 0.113, "10 eV": 0.488, "12 eV": 0.884, "15 eV": 1.62, "20 eV": 3.71, "30 eV": 8.47, "50 eV": 13.5, "70 eV": 15.3, "100 eV": 15.9, "200 eV": 14.1, "500 eV": 9.04, "1000 eV": 5.71}, "its_peak": {"eV": 100, "Å²": 15.9}, "BEB_rate_coefficient_for_Maxwellian_electrons_m³_per_s": {"kT = 2 eV": {"value": 5.4e-16, "with_the_methods'_highest_and_lowest_ionisation_energies": [3.4e-16, 5.4e-16]}, "kT = 3 eV": {"value": 3e-15, "with_the_methods'_highest_and_lowest_ionisation_energies": [2.2e-15, 3e-15]}, "kT = 5 eV": {"value": 1.6e-14, "with_the_methods'_highest_and_lowest_ionisation_energies": [1.4e-14, 1.6e-14]}, "kT = 10 eV": {"value": 8.7e-14, "with_the_methods'_highest_and_lowest_ionisation_energies": [8.2e-14, 8.7e-14]}}, "on_G₀W₀'s_levels": {"G₀W₀_levels_[binding_eV,kinetic_eV,electrons,make-up]": [[7.5, 94.6, 1, "33% N 2p, 29% O 2p"], [7.6, 89.5, 1, "33% O 2p, 32% N 2p"], [7.7, 148.6, 1, "64% Co 3d"], [8.3, 155.3, 3, "62% Co 3d"], [8.4, 157.3, 2, "68% Co 3d"], [9.3, 182.3, 2, "82% Co 3d"], [13.2, 43.8, 4, "42% C 2p, 37% N 2p"], [13.7, 60.0, 1, "39% C 2p, 37% C 2s"], [14.1, 65.3, 1, "23% C 2p, 23% O 2p"], [14.2, 78.2, 1, "30% O 2p, 27% N 2p"], [14.4, 54.9, 1, "50% O 2p, 34% N 2p"], [14.4, 62.7, 1, "35% C 2s, 27% C 2p"], [14.6, 87.4, 1, "29% Co 3d, 25% O 2p"], [15.4, 70.5, 1, "31% O 2p"], [15.7, 55.7, 11, "59% O 2p, 24% C 2p"], [16.2, 60.9, 1, "41% O 2p"], [16.7, 67.6, 1, "45% O 2p"], [16.9, 30.4, 4, "50% C 2p, 22% N 2p"], [18.7, 72.3, 2, "55% O 2p, 20% O 2s"], [18.9, 53.3, 2, "24% C 2p"], [19.0, 56.3, 2, "26% O 2p, 22% C 2s"], [20.2, 73.4, 1, "36% N 2s, 20% O 2s"], [21.7, 75.1, 1, "39% N 2s, 21% O 2s"], [25.5, 45.8, 2, "40% C 2s, 37% N 2p"], [30.4, 59.2, 2, "50% N 2s, 25% C 2s"], [34.6, 78.2, 5, "56% O 2s"], [35.3, 77.2, 1, "49% O 2s, 26% N 2s"], [67.6, 114.0, 3, "99% Co 3p", "DFT's"], [69.7, 115.0, 3, "99% Co 3p", "DFT's"], [106.7, 60.2, 2, "96% Co 3s", "DFT's"], [282.4, 435.4, 8, "99% C 1s", "DFT's"], [394.4, 601.3, 4, "100% N 1s", "DFT's"], [524.9, 793.7, 6, "100% O 1s", "DFT's"]], "BEB_cross_section_Å²": {"8 eV": 0.0602, "10 eV": 0.661, "12 eV": 1.35, "15 eV": 2.53, "20 eV": 5.96, "30 eV": 11.9, "50 eV": 17.7, "70 eV": 19.7, "100 eV": 20.1, "200 eV": 17.5, "500 eV": 11.2, "1000 eV": 7.04}, "its_peak": {"eV": 94, "Å²": 20.2}, "BEB_rate_coefficient_for_Maxwellian_electrons_m³_per_s": {"kT = 2 eV": 7.4e-16, "kT = 3 eV": 4.4e-15, "kT = 5 eV": 2.4e-14, "kT = 10 eV": 1.2e-13}, "agreement": "Its first level, at 7.51 eV, is 3% above ωB97M-V's vertical ionisation energy. Its peak is 27% above that on Hartree–Fock's levels, and its rate at kT = 3 eV is 49% above theirs."}, "in_ωB97M-V": {"dipole_moment_D": 6.24, "mean_polarisability_Å³": 16.8}, "atoms_in_ωB97X-D3(BJ)_Å": "Co 0.000 0.000 0.000; C -1.703 0.653 0.237; O -2.751 1.083 0.358; C 0.747 0.231 1.665; O 1.236 0.393 2.681; N 0.869 0.594 -1.321; O 1.467 1.029 -2.224; C -0.312 -1.887 -0.015; N -0.473 -3.035 -0.070; C -0.658 -4.441 -0.153; H -1.550 -4.731 0.419; H -0.789 -4.733 -1.205; H 0.222 -4.955 0.260", "notes_on_the_results": {"doubts": ["In ωB97M-V, Co(CO)2(NO)(CNMe) is a mixture of spins (⟨S²⟩ is 0.87, against 0.00 for a pure singlet), and no energy is corrected for that.", "In ωB97M-V, Co(CO)2(NO)(CNMe)⁺ at the neutral's structure is a mixture of spins (⟨S²⟩ is 1.29, against 0.75 for a pure doublet), and no energy is corrected for that.", "In B2GP-PLYP-D3(BJ), Co(CO)2(NO)(CNMe)⁺ at the neutral's structure slid away from the electronic state that it started in."]}, "run_times": ["ωB97X-D3(BJ) relaxations of a neutral species, with its vibrations, and its single points in four functionals and with spin–orbit coupling, and its ions at that structure, its Hartree–Fock orbitals and its dipole in small fields, in PySCF (13 atoms): 1,716 s on 8 vCPUs (AMD EPYC).", "ωB97X-D3(BJ) single points of a neutral and its cation, with the neutral's Hartree–Fock orbitals and G0W0 levels, in PySCF (13 atoms): 664 s on 8 vCPUs (AMD EPYC)."]}